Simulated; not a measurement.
{"formula": "W3Mo5", "space_group": "Amm2", "property": "Bader charges", "method": {"name": "r²SCAN, with Bader's analysis of the density", "program": "our DFT code", "known_error": "In our tests on over 100 crystals, our DFT code's and VASP's mean charges of an element differed by 0.01 e in the median, and by about 0.3 e at most, in perchlorates, where our DFT code's match a calculation with all the electrons."}, "notes": ["Sites are numbered by element in the order of the structure's list, and are given only where an element's atoms differ by 0.05 e or more.", "A Bader charge is not an oxidation state: in a salt it's usually smaller, and in an alloy it also counts how the atoms share the space.", "Our own script averages the atoms' charges, and gives any maximum of the density on a bond between two like atoms of a non-metal or metalloid to those atoms.", "Electrons between the atoms, as in an electride, count as an atom's unless the density has a maximum there.", "The values leave out spin–orbit coupling."], "structure": {"cell": {"a": 6.313, "b": 8.932, "c": 8.933}, "sites": [["W", "2a", 0, 0, 0], ["W", "2b", 0.5, 0, 0.4992], ["W", "4c", 0.2504, 0, 0.7497], ["W", "4d", 0, 0.2494, 0.2498], ["Mo", "2a", 0, 0, 0.4995], ["Mo", "2b", 0.5, 0, 0.0001], ["Mo", "4c", 0.2503, 0, 0.2497], ["Mo", "4e", 0.5, 0.2499, 0.2498], ["Mo", "8f", 0.2503, 0.25, 0.4997]], "relaxed_in": "r²SCAN", "starting_structure": "a calculated one from the Alexandria database"}, "values": {"mean_charges_e": {"W": -0.12, "Mo": 0.07}, "charges_of_unlike_sites_e": {"W1": -0.08, "W2": -0.18, "W3": -0.1, "W4": -0.13, "Mo1": 0.14, "Mo2": 0.05, "Mo3": 0.03, "Mo4": 0.09, "Mo5": 0.07}, "mean_basin_volumes_Å3": {"W": 16.6, "Mo": 15.2}}, "ground_state": {"method": "r²SCAN", "program": "our DFT code", "energy_above_hull_meV_per_atom": 5, "magnetic_order": "none"}, "run_times": {"this_property": ["Our DFT code, r²SCAN single point with Bader charges (16 atoms, 360 k-points): 49 s on 16 vCPUs (Intel Xeon)."]}}